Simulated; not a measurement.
{"formula": "Mo", "space_group": "Im-3m", "property": "relaxed structure and ground state", "method": {"name": "PBE+D3", "program": "dft", "in_general": "The crystal is relaxed with density functional theory in a plane-wave PAW code, using PBE+D3, with spin. That is PBE, a GGA functional, with the D3(BJ) correction for dispersion forces. DFT starts from a learned potential's guess (PET-MAD or PET-OMat) where that lies near the starting structure, and from the starting structure too where the guess goes far. A few collinear magnetic orders are tried wherever a moment survives, and the relaxation keeps the starting symmetry unless such an order lowers it. All this is at 0 K, for perfectly ordered crystals, without zero-point energy, spin–orbit coupling or a Hubbard U."}, "values": {"volume_Å3_per_atom": 15.34, "density_g_per_cm3": 10.39, "formation_energy_eV_per_atom": 0.0, "band_gap_eV": 0.0, "magnetic_order": "none"}, "structure": {"cell": {"a": 3.13}, "sites": [["Mo", "2a", 0, 0, 0]], "relaxed_in": "PBE+D3", "starting_structure": "a measured one from the Crystallography Open Database", "before_relaxation": {"space_group": "Im-3m", "cell": {"a": 3.146}, "sites": [["Mo", "2a", 0, 0, 0]]}}, "measured": ["Measured at an unlisted temperature: a = 3.146 Å (Bernuy-Lopez et al., Chemistry of Materials, 2007; COD 4001313). The relaxed volume is 1.5% smaller."], "notes_on_the_results": {"notes": ["Relaxed Mo: space group Im-3m, 1 atom in the primitive cell, 15.34 Å³ per atom, 10.39 g/cm³", "Neighbours: Mo has 14 Mo (8 at 2.71 and 6 at 3.13 Å).", "Formation energy: 0.000 eV per atom, from bcc Mo (space group Im-3m).", "Magnetism: no moments. No lower state came from starting with parallel spins.", "Band gap (PBE+D3): none, so it is a metal. The density of states at the Fermi level, averaged over about 0.1 eV, is 0.60 per eV per atom."]}, "run_times": {"this_calculation": ["PBE+D3 single point, 3 runs (1 atom): from 1 s (9×9×9 k-mesh, spin-polarised) to 1 s (16×16×16 k-mesh, light settings) on 4 vCPUs (AMD EPYC), summing to 3 s.", "PBE+D3 relaxation, 2 runs (1 atom): 3 s (24×24×24 k-mesh, 4 steps) and 6 s (18×18×18 k-mesh, 5 steps) on 4 vCPUs.", "PBE+D3 single point with band energies (1 atom, 15×15×15 k-mesh, bands at 413 k-points): 3 s on 4 vCPUs (Intel Xeon).", "s-dftd3, D3 dispersion energies at several volumes (1 atom): 1 s on 4 vCPUs (Intel Xeon).", "Together these used 64 vCPU-seconds."]}}